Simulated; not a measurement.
{"formula": "MgTi2Fe8Ga", "space_group": "R3m", "property": "magnetocrystalline anisotropy and orbital moments", "method": {"name": "r²SCAN with spin–orbit coupling, in the projected form, by second variation, summed by tetrahedra, without the spins' canting", "program": "dft", "known_error": "On 20 ferromagnetic metals in our tests, given their measured structures and orders, it had the measured easy direction for 16 and the anisotropy constant within a factor of two for 10, but another order can reverse its sign. r²SCAN has no unique form for spins that can tilt. On 60 random magnets with small cells, in the DFT code but with smearing, older PAW data and coarser k-meshes, the spin–orbit part in its multicollinear form, which we trust less, differed from the projected form's by a median of 21%, and had the other sign for 6."}, "notes": ["The anisotropy is for 0 K, and includes the dipolar energy. We haven't tested the orbital moments against measurements.", "The remaining notes are on the crystal's structure and ground state.", "r²SCAN puts the magnetic metals Cr, Fe and Co too low in energy beside many of their compounds, so one that has been made can seem unstable, most of all where that element is among its competing phases.", "r²SCAN can give a metal moments that are too large, or that the real one lacks, and can choose the wrong order."], "caution": "Some of these results are doubtful; see the notes after them.", "values": {"anisotropy_constant_MJ_per_m3": -0.0024, "anisotropy_energy_meV_per_magnetic_atom": -0.0002, "easy_plane_at_right_angles_to": "c", "direction_is_clear_of_the_k_point_error": false, "spin_magnetisation_T": 1.04, "orbital_moments_μB": {"spins along c": {"Ti1": -0.027, "Ti2": -0.026, "Fe1": 0.041, "Fe2": 0.04, "Fe3": 0.046, "Fe4": 0.046}, "spins along a": {"Ti1": -0.026, "Ti2": -0.027, "Fe1": 0.049, "Fe2": 0.046, "Fe3": 0.044, "Fe4": 0.044}}}, "structure": {"cell": {"a": 4.804, "c": 23.537}, "sites": [["Mg", "3a", 0, 0, 0], ["Ti", "3a", 0, 0, 0.1264], ["Ti", "3a", 0, 0, 0.6234], ["Fe", "3a", 0, 0, 0.3128], ["Fe", "3a", 0, 0, 0.8128], ["Fe", "9b", 0.1658, 0.8342, 0.3966], ["Fe", "9b", 0.1664, 0.8336, 0.895], ["Ga", "3a", 0, 0, 0.5]], "relaxed_in": "r²SCAN", "starting_structure": "a calculated one, made by putting other elements into a structure from the Materials Project or the Crystallography Open Database and relaxing it with the learned potential PET-OMat"}, "ground_state": {"method": "r²SCAN", "program": "dft", "energy_above_hull_meV_per_atom": 82, "magnetic_order": "ferrimagnetic"}, "notes_on_the_results": {"notes": ["In the calculated order, spins are parallel out to 2.42 Å, and opposed in all of the Fe4–Ti1 pairs at 2.77 Å and in all of the Fe4–Ti2 pairs at 2.81 Å. An element's sites are numbered as they come in the structure. The real crystal's pattern can be another.", "Spin–orbit coupling is added to the collinear state by second variation. In r²SCAN the spin moments within atomic spheres are Mg −0.16, Ti1 −1.24, Ti2 −1.27, Fe1 2.36, Fe2 2.32, Fe3 2.36, Fe4 2.30, Ga −0.12 μB. The magnetic atoms are taken to be those of Ti1, Ti2, Fe1, Fe2, Fe3 and Fe4.", "The spins come out lying in the plane at right angles to c. Along c they cost 0.0002 meV per magnetic atom more, so K = −0.0024 MJ/m³, to within about 0.0308 from the k-points and how they are summed. K is too near its error, so which direction is easier isn't settled.", "In meV per magnetic atom, the energy along a less that along c is made of +0.0007 from spin–orbit coupling in second variation with smearing, −0.0011 from removing the smearing and +0.0001 from the dipolar fields between the atoms (without a sample's shape). Half the change in each element's spin–orbit energy is Mg +0.0000, Ti +0.0001, Fe +0.0003, Ga +0.0005. That splits what two elements cause together equally between them, and would add up to the first part if second order were exact. The shares leave out what removing the smearing adds, so they are at best a rough guide to which element causes the anisotropy.", "Orbital moments are means over a site's atoms, projected on orthogonalised (Löwdin) atomic orbitals, in second variation, and positive where parallel to the atom's spin.", "The anisotropy field 2|K|/M would be 0.0058 T, but no field, magnetic hardness or energy product is given as a value, since K's sign isn't settled.", "The dipolar part is summed over the spin density of the run without spin–orbit coupling. It leaves out each atom's field on itself, taking an atom to be all the points that lie nearest to it. With touching spheres as the atoms, it would be +0.0002 meV per magnetic atom, in place of +0.0001.", "In its projected form, r²SCAN sees the spin density only along the direction that is being tested, so a tilt of the spins away from that direction has no exchange field. Symmetry lets the spins cant when they lie along some of these directions. The projected form leaves out the energy of that canting, which can exceed the whole anisotropy, and reverse its sign.", "The finest k-mesh has 2,048 points. The directions' energies are summed on it by tetrahedra, which have no smearing but converge more slowly with the k-mesh. The density, the spin and orbital moments and the elements' shares have a Gaussian smearing of 0.1 eV. The PAW data and the cutoff, of 561 eV, are the defaults of the DFT code."]}, "run_times": {"this_property": ["r²SCAN single point (12 atoms, 256 k-points, spin-polarised): 70 s on 4 vCPUs (Intel Xeon).", "NumPy and SciPy, dipolar sum over the spin density: 10 s on 4 vCPUs (Intel Xeon).", "r²SCAN single point with force-theorem magnetic anisotropy, continued from the converged state (12 atoms, 256 k-points, 2,048-point k-mesh for the non-self-consistent bands, spin-polarised): 14 min on 4 vCPUs (Intel Xeon).", "Together these used 63 vCPU-minutes."]}}